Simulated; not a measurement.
{"material": "amorphous Si₇₈Al₂₂ oxynitride with 70% N", "family": "silicate glasses and oxynitrides", "design": {"base": "Si", "second": "Al", "second_percent": 22, "third": null, "third_percent": 0, "fourth": null, "fourth_percent": 0, "nitrogen": 70}, "nominal_atomic_percent": {"Al": 9.17, "N": 40.83, "O": 17.5, "Si": 32.5}, "method": "The learned potential PET-MAD-S 1.6 cooled 6 melts of about 101 atoms (starting temperature 3800 to 4300 K) at 83 to 95 K/ps, with its pressure corrected to DFT's, to 45% of their starting temperature, and then to 300 K in a few ps. r²SCAN+rVV10 then relaxed each glass's atoms and volume at 0 K. Springs kept the hot anions from pairing. So fast a quench leaves more disorder than a real glass has, and the composition may really crystallise or unmix. VASP then calculated the cells in r²SCAN+rVV10 at one k-point, without spin. A cell counts as relaxed if no force is over 0.15 eV/Å. A learned potential proposes how the ions follow a strain or a field, and directions in which it slides are pinned. That can leave one cell's modulus a fifth too high. The moduli are Voigt's averages, an upper bound. Neighbours are counted within 1.32 times the cation's usual distance to its three nearest anions, and their means are over the cations. The mean bond length averages each kind of bond's median. The formation energy is from the elements' crystals and molecules, whose runs had their own cutoff and k-meshes, with no correction. The electrons' responses are plain r²SCAN's. The spectrum is of independent electrons on a finer mesh, with the empty bands raised by HSE06's shift. Tauc's line is fitted where α is 30,000 to 200,000 per cm, and no gap is given where it ends well below the cells' lowest transitions. The index is at 633 nm, from ε∞ in a finite field, with that spectrum's dispersion.", "check_against_measurements": {"summary": "Against measurements on dense films and bulk glasses of oxides and oxynitrides, this method's mean error, and its root-mean-square error in a change, were: density 1% low and 5% (45 cases); Young's modulus 18% low and 21% (29 cases); index 1% high and 3% (34 cases); dielectric constant κ 3% low and 37% (76 cases); Tauc gap 13% low and 23% (31 cases, and 1 with no value). Over amorphous materials of all sorts, they were 1% high and 2% for 50 bond lengths, and 1% high and 13% for 53 coordination numbers. No formation energy or thermal conductivity was compared.", "properties": {"density": {"bar": "met", "least_change_taken_as_resolved": "12%"}, "Young's modulus": {"bar": "missed, with an error in a change of 21% (23% among films), against a bar of 11% and 64% for predicting no change", "least_change_taken_as_resolved": "26%"}, "refractive index": {"bar": "missed, with an error in a change of 4.1% among films, against a bar of 3.5% and 19% for predicting no change", "least_change_taken_as_resolved": "7%"}, "dielectric constant κ": {"bar": "missed, with an error in a change of 37% (45% among films), against a bar of 15% and 90% for predicting no change", "least_change_taken_as_resolved": "45%"}, "Tauc gap": {"bar": "missed, with an error in a change of 23%, against a bar of 9% and 39% for predicting no change", "least_change_taken_as_resolved": "26%"}, "mean bond length": {"bar": "missed, with an error in a change of 2.7% among films, against a bar of 2% and 22% for predicting no change", "least_change_taken_as_resolved": "4%"}, "mean coordination number": {"bar": "missed, with an error in a change of 13% (15% among films), against a bar of 10% and 69% for predicting no change", "least_change_taken_as_resolved": "17%"}}}, "density_g_per_cm3": {"mean": 2.889, "standard_error": 0.027, "cells": 6}, "youngs_modulus_gpa": {"mean": 193.031, "standard_error": 5.54, "cells": 6}, "refractive_index": {"mean": 1.891, "standard_error": 0.01, "cells": 4}, "static_dielectric_constant": {"mean": 7.719, "standard_error": 0.131, "cells": 4}, "tauc_gap_ev": {"mean": 4.751, "standard_error": 0.082, "cells": 4}, "mean_coordination": {"mean": 3.996, "standard_error": 0.02, "cells": 6}, "mean_bond_length_angstrom": {"mean": 1.742, "standard_error": 0.003, "cells": 6}, "formation_energy_ev_per_atom": {"mean": -1.624, "standard_error": 0.007, "cells": 6}, "reuss_lower_bound_on_youngs_modulus_gpa": 186.049, "neighbours": {"Al": {"N": {"number": 2.818, "median_distance_angstrom": 1.867}, "O": {"number": 1.182, "median_distance_angstrom": 1.802}}, "N": {"Al": {"number": 0.628, "median_distance_angstrom": 1.867}, "Si": {"number": 2.474, "median_distance_angstrom": 1.731}}, "O": {"Al": {"number": 0.613, "median_distance_angstrom": 1.802}, "Si": {"number": 1.66, "median_distance_angstrom": 1.646}}, "Si": {"N": {"number": 3.102, "median_distance_angstrom": 1.731}, "O": {"number": 0.893, "median_distance_angstrom": 1.646}}}, "spectrum": {"note": "Near and below the gap it includes the defect states that so fast a quench leaves.", "photon_energy_ev": [3.8, 4.3, 4.8, 5.3, 5.8, 6.3, 6.8, 7.3, 7.8], "epsilon_2": [0.003, 0.007, 0.046, 0.157, 0.363, 0.69, 1.034, 1.622, 2.119]}, "notes_on_the_results": {"remarks": ["HSE06's highest filled and lowest empty levels at Γ, which may be a defect's, lie 4.31, 3.84, 4.22, 4.06 eV apart in the cells. It puts the six levels on each side of the gap 0.92 eV further apart, on average, than r²SCAN does.", "Tauc's line is fitted to the cells' mean r²SCAN spectrum of independent electrons, raised by that much, where α is 30,000 to 200,000 cm⁻¹. α first reaches 10,000 cm⁻¹ at 5.05 eV and 100,000 cm⁻¹ at 6.35 eV.", "The cells' own indices are 1.879, 1.914, 1.868, 1.902, and those cells' mean density is 2.897 g/cm³."]}, "run_times": ["melt and quench on the learned potential PET-MAD-S 1.6, 3 runs (101 atoms): 3,283 to 3,354 s each on 4 vCPUs (Intel Xeon).", "r²SCAN+rVV10 relaxation in VASP, 6 runs (98 to 103 atoms): 198 to 325 s each on 16 vCPUs (AMD EPYC, Intel Xeon).", "r²SCAN response to a field in VASP, 4 runs (98 to 103 atoms): 687 to 1,280 s each on 16 vCPUs (AMD EPYC).", "r²SCAN+rVV10 force constants in VASP, 4 runs (98 to 103 atoms): 409 to 891 s each on 16 vCPUs (AMD EPYC, Intel Xeon).", "r²SCAN+rVV10 elastic constants in VASP, 6 runs (98 to 103 atoms): 616 to 772 s each on 16 vCPUs (AMD EPYC).", "HSE06 levels in VASP, 4 runs (98 to 103 atoms): 83 to 149 s each on 16 vCPUs (AMD EPYC, Intel Xeon).", "r²SCAN optical spectrum in VASP, 4 runs (98 to 103 atoms): 250 to 396 s each on 16 vCPUs (AMD EPYC, Intel Xeon).", "melt and quench on the learned potential PET-MAD-S 1.6 (with VASP's single points, to correct its pressure), 3 runs (98 to 103 atoms): 7,063 to 8,210 s each on 4 vCPUs (AMD EPYC)."]}